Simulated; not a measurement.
{"material": "amorphous Ga₀.₇La₀.₃O₁.₅ on monolayer WS₂", "family": "amorphous insulators on monolayer channels", "design": {"channel": "WS2", "host": "Ga", "guest": "La", "share": 0.3, "nitrogen": 0}, "what": "one periodic stack of amorphous Ga₀.₇La₀.₃O₁.₅ and monolayer WS₂, with two interfaces", "formula": "Ga35La15W12H8O79S24", "method": "A stack is periodic, with one perfect trigonal prismatic sheet of 12 formula units between the two faces of a film of the insulator. The film was melted and quenched alone by the learned potential PET-MAD, with every mass set to 25 u, and four hydrogens on each face, which extra anions balance (two H₂O in an oxide). Restraints kept it within 21 Å, the anions apart, and each hydrogen on an anion near its face. That potential, with D3's dispersion, laid the sheet on the film and set the stack's height. Then r²SCAN+rVV10 relaxed its atoms for up to about eight steps at Γ, and r²SCAN at one other k-point lined up the sheet and the film's middle by the potentials at their atoms. The insulator's edges are medians over 6 cells of the glass alone, which PET-MAD quenched and r²SCAN relaxed. They are from PBE0 with 1/ε∞ of exact exchange, in one snapshot of PET-MAD's zero-point and 300 K vibrations. The sheet is cut from the 2H crystal, as r²SCAN+rVV10 relaxes that. Its edges are the free sheet's in HSE06, each moved as spin–orbit coupling moves r²SCAN's. The code is our DFT code, but for the crystal, the spin–orbit shifts and the glass's ε∞, which are VASP's.", "check_against_measurements": {"summary": "This method failed its check, against 20 barriers for holes by photoemission on MoS₂ and WS₂ of one or more layers. A change of insulator was 1.31 eV off (root mean square), where 0.5 was allowed and predicting no change gives 1.28. The values were 1.0 eV off, and the worst, one each of TiO₂ and ZnO, 2.5 eV. Three changes of channel on silica were 0.95 eV off, against 0.57. Six conduction edges by internal photoemission were from 0.4 eV too low to 1.4 eV too high. These figures are from before hydrogen was tethered to the anions in the melt. The channel's gap, which the barrier for electrons subtracts, is unchecked, as are the density, the permittivity and the bonds.", "properties": {}}, "caveats": ["The barriers rest on the dipoles of the film's faces, which the potential and the assumed amount of hydrogen set, and the standard errors leave that out. The potential feels no long-range field, and nothing keeps a film unpolarised. So a stack's barriers are for the film's middle, between faces whose own can differ by 2 eV. An insulator that is grown on a sheet may meet it quite differently, and its screening of the sheet's gap isn't included.", "A stack has a gap if r²SCAN gives it over 0.3 eV at its one k-point. The others are averaged in, and the mean is unsound if they are the majority.", "By our own rule, a cell is partly crystallised if its cations' strongest Bragg peak is over half a perfect crystal's. Glassy ones have 0.15 to 0.4 of it, and some lie between.", "The hybrid's gaps of these glasses can miss those of real films by about 2 eV either way. Silica's is 9.9 eV against a measured 8.9 (Afanas'ev and Stesmans, 2000).", "The quick quench leaves defects in some films, such as molecules of water, or silicon with under four anions."], "this_stack": {"electron_barrier_ev": 1.55, "hole_barrier_ev": 1.426, "r2scan_gap_at_one_k_point_ev": 2.009}, "mean_of_all_stacks": {"electron_barrier_ev": 1.283, "hole_barrier_ev": 1.693, "percent_with_a_gap": 100.0}, "partly_crystallised": false, "strongest_bragg_peak_of_the_cations": 0.155, "closest_pair_across_without_hydrogen": {"atoms": "S–O", "angstrom": 2.83}, "hydrogens_on_no_anion": 0, "quench_ps": 15.3, "structure_from_learned_potential": {"lattice_angstrom": [[10.97, 0.0, 0.0], [-5.485, 9.5, 0.0], [0.0, 0.0, 25.876]], "sites_fractional": [["W", 0.1887, 0.6752, 0.0557], ["S", 0.8567, 0.3427, 0.9969], ["S", 0.8563, 0.342, 0.1166], ["W", 0.3554, 0.0084, 0.0558], ["S", 0.0219, 0.6759, 0.9958], ["S", 0.0233, 0.676, 0.1167], ["W", 0.1888, 0.1748, 0.0574], ["S", 0.8568, 0.8431, 0.9961], ["S", 0.8565, 0.844, 0.1172], ["W", 0.3569, 0.511, 0.0574], ["S", 0.024, 0.1757, 0.9964], ["S", 0.0229, 0.1766, 0.1169], ["W", 0.5238, 0.8425, 0.0554], ["S", 0.1904, 0.5083, 0.9957], ["S", 0.1891, 0.5104, 0.1171], ["W", 0.5239, 0.343, 0.0573], ["S", 0.1891, 0.0094, 0.9963], ["S", 0.1898, 0.0083, 0.1172], ["W", 0.6898, 0.6766, 0.0568], ["S", 0.3559, 0.3422, 0.9993], ["S", 0.3566, 0.3433, 0.1178], ["W", 0.8563, 0.0096, 0.0564], ["S", 0.5233, 0.6746, 0.9957], ["S", 0.524, 0.6783, 0.117], ["W", 0.6888, 0.1745, 0.0561], ["S", 0.3559, 0.8425, 0.9952], ["S", 0.3567, 0.8414, 0.115], ["W", 0.8565, 0.5104, 0.0567], ["S", 0.5226, 0.1765, 0.996], ["S", 0.5215, 0.1736, 0.1158], ["W", 0.0227, 0.8424, 0.0566], ["S", 0.6889, 0.5096, 0.9963], ["S", 0.6906, 0.5101, 0.1173], ["W", 0.0245, 0.3427, 0.0567], ["S", 0.6909, 0.0101, 0.9953], ["S", 0.6888, 0.0091, 0.1163], ["Ga", 0.0552, 0.1254, 0.5717], ["O", 0.0081, 0.3802, 0.6926], ["O", 0.9765, 0.0481, 0.5095], ["Ga", 0.5404, 0.9236, 0.3356], ["O", 0.4515, 0.4471, 0.4893], ["Ga", 0.317, 0.0839, 0.5759], ["O", 0.8999, 0.5512, 0.7043], ["O", 0.7183, 0.0783, 0.3166], ["La", 0.9967, 0.622, 0.794], ["O", 0.3731, 0.5007, 0.756], ["La", 0.2902, 0.7518, 0.6034], ["O", 0.253, 0.5048, 0.3637], ["O", 0.121, 0.5094, 0.5958], ["Ga", 0.2956, 0.6058, 0.4248], ["Ga", 0.6226, 0.8279, 0.5554], ["O", 0.8678, 0.1189, 0.7651], ["O", 0.4596, 0.1497, 0.3162], ["O", 0.1888, 0.224, 0.4256], ["O", 0.4987, 0.6634, 0.6318], ["La", 0.0574, 0.8955, 0.6855], ["O", 0.8098, 0.7394, 0.6684], ["Ga", 0.8565, 0.0662, 0.355], ["O", 0.8953, 0.28, 0.5199], ["Ga", 0.5877, 0.6298, 0.4715], ["O", 0.2904, 0.2652, 0.3328], ["Ga", 0.8925, 0.6431, 0.4364], ["Ga", 0.1091, 0.3006, 0.6681], ["Ga", 0.7281, 0.2923, 0.5486], ["Ga", 0.0315, 0.1174, 0.7676], ["O", 0.8437, 0.96, 0.8667], ["O", 0.864, 0.1492, 0.4181], ["Ga", 0.371, 0.1896, 0.3751], ["O", 0.5333, 0.6752, 0.8472], ["O", 0.7664, 0.406, 0.8826], ["Ga", 0.7754, 0.1072, 0.6248], ["O", 0.5341, 0.4342, 0.2753], ["Ga", 0.3134, 0.9988, 0.2774], ["Ga", 0.737, 0.5558, 0.7042], ["O", 0.6893, 0.9698, 0.5069], ["O", 0.0549, 0.711, 0.6253], ["O", 0.3126, 0.1551, 0.2351], ["O", 0.039, 0.5311, 0.2887], ["O", 0.5908, 0.4668, 0.66], ["La", 0.4555, 0.4441, 0.5909], ["O", 0.275, 0.6704, 0.6942], ["Ga", 0.5096, 0.1097, 0.789], ["O", 0.2903, 0.9284, 0.5407], ["O", 0.3462, 0.8661, 0.3235], ["La", 0.6421, 0.5446, 0.852], ["La", 0.4656, 0.9373, 0.4788], ["Ga", 0.2299, 0.8599, 0.3782], ["O", 0.3361, 0.1906, 0.5144], ["Ga", 0.339, 0.3294, 0.265], ["Ga", 0.5193, 0.3071, 0.4838], ["Ga", 0.9708, 0.8447, 0.3382], ["Ga", 0.8022, 0.2758, 0.849], ["O", 0.2563, 0.4271, 0.247], ["O", 0.6558, 0.5157, 0.7677], ["O", 0.0347, 0.8068, 0.4013], ["O", 0.4132, 0.1961, 0.8111], ["O", 0.7558, 0.3589, 0.3138], ["O", 0.1541, 0.934, 0.3183], ["O", 0.1965, 0.4715, 0.4769], ["O", 0.1576, 0.5986, 0.831], ["O", 0.1585, 0.8257, 0.7422], ["Ga", 0.5401, 0.1342, 0.6598], ["Ga", 0.1684, 0.3113, 0.3663], ["O", 0.8407, 0.4275, 0.5994], ["O", 0.3721, 0.349, 0.8849], ["Ga", 0.2593, 0.3332, 0.4823], ["O", 0.8487, 0.6652, 0.3157], ["La", 0.7098, 0.2433, 0.3971], ["O", 0.6503, 0.4147, 0.5362], ["O", 0.8836, 0.0884, 0.2181], ["Ga", 0.0813, 0.409, 0.5374], ["Ga", 0.9063, 0.5364, 0.3285], ["Ga", 0.9885, 0.5141, 0.6475], ["O", 0.0083, 0.2244, 0.3278], ["O", 0.1266, 0.0184, 0.5946], ["O", 0.7305, 0.9218, 0.614], ["O", 0.5212, 0.758, 0.3108], ["O", 0.6173, 0.2002, 0.4864], ["O", 0.1835, 0.2451, 0.8054], ["O", 0.7188, 0.1468, 0.6855], ["O", 0.6381, 0.1323, 0.5922], ["O", 0.2583, 0.7508, 0.427], ["O", 0.4391, 0.762, 0.5389], ["O", 0.492, 0.6816, 0.4269], ["Ga", 0.3995, 0.6061, 0.6982], ["La", 0.1236, 0.9557, 0.4805], ["O", 0.6421, 0.1123, 0.8339], ["O", 0.5799, 0.7763, 0.7242], ["O", 0.2962, 0.4108, 0.6584], ["O", 0.66, 0.2448, 0.224], ["La", 0.6174, 0.6355, 0.3441], ["O", 0.1178, 0.1538, 0.702], ["O", 0.8521, 0.3678, 0.7869], ["Ga", 0.3263, 0.8417, 0.7241], ["O", 0.7215, 0.6361, 0.4267], ["La", 0.275, 0.6305, 0.2765], ["O", 0.4306, 0.2044, 0.6244], ["O", 0.8386, 0.8937, 0.351], ["O", 0.9409, 0.2539, 0.88], ["O", 0.9779, 0.9302, 0.7745], ["Ga", 0.5937, 0.3059, 0.2775], ["O", 0.4473, 0.9211, 0.777], ["O", 0.9616, 0.7133, 0.5003], ["O", 0.1393, 0.008, 0.8781], ["O", 0.6596, 0.6864, 0.5379], ["Ga", 0.2644, 0.1716, 0.8502], ["O", 0.3062, 0.8753, 0.2278], ["O", 0.5271, 0.3173, 0.4111], ["La", 0.4041, 0.3178, 0.7283], ["O", 0.9689, 0.1853, 0.6175], ["Ga", 0.8517, 0.2611, 0.7339], ["O", 0.896, 0.5029, 0.4002], ["La", 0.892, 0.2663, 0.256], ["La", 0.2859, 0.5043, 0.8359], ["O", 0.184, 0.309, 0.5497], ["O", 0.5595, 0.9985, 0.3993], ["La", 0.8423, 0.6342, 0.5768], ["O", 0.5355, 0.2004, 0.7254], ["O", 0.3033, 0.0286, 0.415], ["O", 0.39, 0.9488, 0.6624], ["La", 0.6465, 0.8954, 0.8045], ["Ga", 0.9701, 0.8995, 0.8471], ["Ga", 0.8573, 0.1094, 0.4857], ["Ga", 0.6686, 0.783, 0.6653], ["O", 0.8797, 0.709, 0.8511], ["H", 0.8611, 0.9985, 0.2041], ["H", 0.3044, 0.8976, 0.1918], ["H", 0.2632, 0.1272, 0.2024], ["H", 0.603, 0.2075, 0.1933], ["H", 0.8906, 0.0593, 0.8764], ["H", 0.8041, 0.4255, 0.9171], ["H", 0.3663, 0.3415, 0.9223], ["H", 0.9461, 0.2732, 0.9164]]}, "structure_after_r2scan": {"lattice_angstrom": [[10.97, 0.0, 0.0], [-5.485, 9.5, 0.0], [0.0, 0.0, 25.876]], "sites_fractional": [["W", 0.1575, 0.6005, 0.0539], ["S", 0.8232, 0.2673, 0.9943], ["S", 0.8262, 0.2687, 0.115], ["W", 0.3238, 0.9336, 0.0544], ["S", 0.9906, 0.6011, 0.9935], ["S", 0.9914, 0.601, 0.1149], ["W", 0.1564, 0.099, 0.054], ["S", 0.8241, 0.7677, 0.9935], ["S", 0.8248, 0.7686, 0.115], ["W", 0.3243, 0.4349, 0.0547], ["S", 0.9914, 0.1006, 0.9928], ["S", 0.9921, 0.1008, 0.1145], ["W", 0.4917, 0.7682, 0.0541], ["S", 0.1584, 0.4343, 0.9933], ["S", 0.1571, 0.4342, 0.115], ["W", 0.4922, 0.2682, 0.0551], ["S", 0.1576, 0.9331, 0.9933], ["S", 0.1571, 0.9338, 0.1152], ["W", 0.6576, 0.6014, 0.0548], ["S", 0.3244, 0.266, 0.9954], ["S", 0.3233, 0.2674, 0.1149], ["W", 0.8249, 0.9351, 0.0541], ["S", 0.4914, 0.6012, 0.9938], ["S", 0.4909, 0.6017, 0.1153], ["W", 0.6579, 0.1004, 0.0548], ["S", 0.3246, 0.768, 0.9933], ["S", 0.324, 0.766, 0.1146], ["W", 0.824, 0.4348, 0.0545], ["S", 0.4913, 0.1012, 0.9941], ["S", 0.4909, 0.1004, 0.1151], ["W", 0.9911, 0.7677, 0.0543], ["S", 0.6567, 0.4347, 0.994], ["S", 0.6584, 0.4358, 0.1156], ["W", 0.9917, 0.267, 0.0541], ["S", 0.6581, 0.9352, 0.9934], ["S", 0.6582, 0.9339, 0.1151], ["Ga", 0.0617, 0.141, 0.5714], ["O", 0.0159, 0.3956, 0.6923], ["O", 0.9896, 0.0695, 0.5076], ["Ga", 0.5485, 0.9375, 0.3365], ["O", 0.4599, 0.4638, 0.4916], ["Ga", 0.3251, 0.1005, 0.5775], ["O", 0.9121, 0.5751, 0.7025], ["O", 0.7254, 0.0927, 0.3161], ["La", 0.9917, 0.644, 0.7952], ["O", 0.3997, 0.5197, 0.7561], ["La", 0.304, 0.769, 0.605], ["O", 0.2511, 0.5225, 0.3643], ["O", 0.1332, 0.5269, 0.5968], ["Ga", 0.303, 0.6223, 0.4262], ["Ga", 0.6333, 0.8462, 0.5545], ["O", 0.8742, 0.1346, 0.7646], ["O", 0.4669, 0.1701, 0.3189], ["O", 0.2062, 0.2449, 0.4245], ["O", 0.5077, 0.6813, 0.6323], ["La", 0.0654, 0.906, 0.6848], ["O", 0.8183, 0.7576, 0.6654], ["Ga", 0.8653, 0.0852, 0.3558], ["O", 0.905, 0.2971, 0.5211], ["Ga", 0.5959, 0.6445, 0.4723], ["O", 0.2997, 0.29, 0.333], ["Ga", 0.9013, 0.6578, 0.4366], ["Ga", 0.114, 0.3146, 0.6669], ["Ga", 0.7378, 0.3102, 0.549], ["Ga", 0.0367, 0.1302, 0.7672], ["O", 0.8501, 0.9842, 0.8692], ["O", 0.8749, 0.1733, 0.4176], ["Ga", 0.3706, 0.2103, 0.3785], ["O", 0.5394, 0.7014, 0.8474], ["O", 0.7895, 0.4396, 0.8817], ["Ga", 0.7808, 0.1267, 0.624], ["O", 0.5441, 0.455, 0.2763], ["Ga", 0.3246, 0.0184, 0.2798], ["Ga", 0.747, 0.5766, 0.7051], ["O", 0.7001, 0.9872, 0.5057], ["O", 0.0684, 0.7297, 0.6243], ["O", 0.3218, 0.1763, 0.2368], ["O", 0.0428, 0.5462, 0.2864], ["O", 0.5908, 0.4824, 0.6665], ["La", 0.4647, 0.4609, 0.5933], ["O", 0.2901, 0.6888, 0.697], ["Ga", 0.5184, 0.1343, 0.7917], ["O", 0.3008, 0.9451, 0.5426], ["O", 0.3543, 0.8831, 0.3244], ["La", 0.6515, 0.5743, 0.853], ["La", 0.4761, 0.9582, 0.4805], ["Ga", 0.2402, 0.8783, 0.3798], ["O", 0.3447, 0.2053, 0.5152], ["Ga", 0.3493, 0.3517, 0.2658], ["Ga", 0.5278, 0.3249, 0.4852], ["Ga", 0.981, 0.8636, 0.3393], ["Ga", 0.8173, 0.303, 0.8484], ["O", 0.2704, 0.451, 0.2453], ["O", 0.715, 0.5723, 0.7735], ["O", 0.0438, 0.8216, 0.4017], ["O", 0.4229, 0.2221, 0.814], ["O", 0.7627, 0.3766, 0.312], ["O", 0.1642, 0.9547, 0.3194], ["O", 0.2032, 0.4852, 0.4772], ["O", 0.156, 0.6157, 0.8317], ["O", 0.1668, 0.8432, 0.7433], ["Ga", 0.5462, 0.1529, 0.6617], ["Ga", 0.1733, 0.33, 0.3666], ["O", 0.8513, 0.4441, 0.5999], ["O", 0.3743, 0.382, 0.8852], ["Ga", 0.2683, 0.3489, 0.4834], ["O", 0.8586, 0.6846, 0.3159], ["La", 0.7098, 0.2581, 0.3957], ["O", 0.6579, 0.4308, 0.5382], ["O", 0.8655, 0.107, 0.2091], ["Ga", 0.0912, 0.426, 0.5385], ["Ga", 0.9135, 0.5538, 0.3279], ["Ga", 0.9994, 0.5319, 0.6479], ["O", 0.0164, 0.2401, 0.3258], ["O", 0.132, 0.0318, 0.5933], ["O", 0.7354, 0.9416, 0.6135], ["O", 0.5284, 0.7725, 0.3112], ["O", 0.629, 0.2208, 0.4855], ["O", 0.1916, 0.2652, 0.8024], ["O", 0.7246, 0.1663, 0.6849], ["O", 0.6419, 0.1495, 0.5916], ["O", 0.2701, 0.7706, 0.4289], ["O", 0.4489, 0.7788, 0.5382], ["O", 0.4977, 0.6898, 0.4262], ["Ga", 0.4155, 0.6249, 0.6994], ["La", 0.1328, 0.9689, 0.483], ["O", 0.6532, 0.1403, 0.8363], ["O", 0.5941, 0.7987, 0.7247], ["O", 0.3015, 0.4256, 0.6593], ["O", 0.6575, 0.2606, 0.2224], ["La", 0.6276, 0.6523, 0.3452], ["O", 0.1214, 0.1649, 0.7008], ["O", 0.863, 0.3881, 0.7852], ["Ga", 0.3352, 0.8598, 0.726], ["O", 0.7316, 0.6536, 0.4277], ["La", 0.2815, 0.6463, 0.2787], ["O", 0.4348, 0.2224, 0.6265], ["O", 0.8488, 0.9131, 0.3513], ["O", 0.9575, 0.2797, 0.8782], ["O", 0.9897, 0.9471, 0.7789], ["Ga", 0.5968, 0.3218, 0.278], ["O", 0.4569, 0.9457, 0.7786], ["O", 0.9707, 0.7259, 0.5006], ["O", 0.1473, 0.0448, 0.8837], ["O", 0.6709, 0.7048, 0.5382], ["Ga", 0.2725, 0.2012, 0.8513], ["O", 0.3299, 0.9068, 0.2275], ["O", 0.533, 0.3366, 0.4122], ["La", 0.3926, 0.319, 0.7273], ["O", 0.9741, 0.2007, 0.6167], ["Ga", 0.8595, 0.2781, 0.7335], ["O", 0.9008, 0.5169, 0.3992], ["La", 0.8919, 0.2839, 0.2571], ["La", 0.2896, 0.5278, 0.8316], ["O", 0.1936, 0.3254, 0.5509], ["O", 0.5682, 0.0125, 0.3999], ["La", 0.8522, 0.6505, 0.5774], ["O", 0.5411, 0.2206, 0.7273], ["O", 0.3116, 0.0461, 0.4167], ["O", 0.3942, 0.9673, 0.6639], ["La", 0.6549, 0.9202, 0.8051], ["Ga", 0.9796, 0.925, 0.8522], ["Ga", 0.8675, 0.1297, 0.4851], ["Ga", 0.6791, 0.8044, 0.6649], ["O", 0.8932, 0.736, 0.8614], ["H", 0.8013, 0.0071, 0.2128], ["H", 0.3253, 0.9351, 0.1927], ["H", 0.269, 0.1492, 0.205], ["H", 0.5884, 0.2005, 0.1974], ["H", 0.8977, 0.0855, 0.8766], ["H", 0.8635, 0.4992, 0.9053], ["H", 0.3647, 0.3719, 0.9222], ["H", 0.9697, 0.3074, 0.9139]]}, "definitions": "The barrier for holes is the channel's valence edge less the insulator's, and that for electrons is the insulator's conduction edge less the channel's. By our own rule, the glass's valence edge passes over one filled level for every 20 anions, which in oxides usually puts it 0.2 to 0.7 eV under the highest, and with nitrogen can put it further. Its conduction edge passes over up to as many empty levels that are spread over fewer than ten atoms.", "run_times": ["r²SCAN and HSE06 on the channel in our DFT code, 2 runs (3 to 12 atoms): 22 to 28 s each on 16 vCPUs (AMD EPYC, Intel Xeon).", "melt, quench and vibrations of the glass with PET-MAD, 6 runs (110 atoms): 2,266 to 2,457 s each on 4 vCPUs (AMD EPYC).", "r²SCAN relaxation of the glass in our DFT code, 6 runs (110 atoms): 172 to 294 s each on 16 vCPUs (AMD EPYC, Intel Xeon).", "levels of the glass in our DFT code, once with HSE06 and twice with dielectric-dependent PBE0, 6 runs (110 atoms): 344 to 837 s each on 16 vCPUs (AMD EPYC, Intel Xeon).", "melt and quench of the film with PET-MAD, 16 runs (137 atoms): 1,818 to 2,913 s each on 4 vCPUs (AMD EPYC).", "relaxation of the sheet on the film with PET-MAD and D3, 16 runs (173 atoms): 175 to 677 s each on 4 vCPUs (AMD EPYC, Intel Xeon).", "r²SCAN+rVV10 relaxation of the stack in our DFT code, 16 runs (173 atoms): 71 to 348 s each on 16 vCPUs (AMD EPYC, Intel Xeon)."]}